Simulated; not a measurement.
{"formula": "C5H12CuIN2S", "space_group": "P-1", "property": "Seebeck coefficient against doping and temperature", "of": {"carriers": "holes"}, "method": {"name": "Boltzmann equation at a constant relaxation time, on r²SCAN's bands with spin–orbit coupling and without rVV10", "program": "The DFT code and BoltzTraP2 26.3.1", "known_error": "In our only tests with gaps over 1 eV in r²SCAN, on three oxides and TiCoSb, whose gaps reach 2.2 eV, it fell short of all 14 measured coefficients, typically by a third. Our checks add no k-points between the lines that a note describes, so a value can occasionally be off by several times what they show, above all where many bands cross near an edge, as in a supercell."}, "notes": ["Each mass is that of one parabolic band with as many holes and the same conductivity or Seebeck coefficient.", "While one sign of carrier conducts, the coefficient depends on how the relaxation time changes with energy, and not on its length. The second set of values has scattering in proportion to the density of states, which in doped crystals missed measurements by more, nearly always falling short, and sometimes had the wrong sign.", "Doping only moves the Fermi level in the static crystal's bands, which is crude at 10²¹ per cm³. Phonon drag and polarons are left out, and whether the crystal can be so doped or so heated isn't calculated.", "The remaining notes are on the crystal's structure and ground state.", "r²SCAN binds monovalent Cu in halides too weakly against divalent Cu and the metal, by 0.3 to 0.5 eV for each Cu atom in our tests against measurement. So it makes the real CuCl, CuBr and CuI unstable, and halides with less Cu too stable.", "r²SCAN+rVV10 puts Cu's and Ag's filled d levels too high, so such a compound's gap is typically 0.6 to 1.1 eV too narrow, and can close."], "caution": "Some of these results are doubtful; see the notes after them.", "structure": {"cell": {"a": 5.83, "b": 7.522, "c": 11.265, "alpha": 103.64, "beta": 94.93, "gamma": 89.76}, "sites": [["N", "2i", 0.0206, 0.3124, 0.1802], ["N", "2i", 0.1046, 0.202, 0.5711], ["H", "2i", 0.0109, 0.9691, 0.8256], ["H", "2i", 0.029, 0.4075, 0.8147], ["H", "2i", 0.059, 0.253, -0.0095], ["H", "2i", 0.0612, 0.379, 0.3735], ["H", "2i", 0.2311, 0.83, 0.7531], ["H", "2i", 0.2309, 0.8801, 0.9165], ["H", "2i", 0.2406, 0.5106, 0.7469], ["H", "2i", 0.2408, 0.5622, 0.9104], ["H", "2i", 0.272, 0.4065, 0.0848], ["H", "2i", 0.2805, 0.167, 0.0811], ["H", "2i", 0.2794, 0.47, 0.3017], ["H", "2i", 0.2734, 0.2305, 0.3], ["Cu", "2i", 0.4057, 0.1072, 0.5978], ["C", "2i", 0.0879, 0.7918, 0.467], ["C", "2i", 0.1242, 0.8548, 0.8297], ["C", "2i", 0.1342, 0.5299, 0.8236], ["C", "2i", 0.1697, 0.2824, 0.076], ["C", "2i", 0.1705, 0.3511, 0.298], ["S", "2i", 0.3565, 0.7817, 0.5235], ["I", "2i", 0.4166, 0.8146, 0.1743]], "relaxed_in": "r²SCAN+rVV10", "starting_structure": "a measured one from the Crystallography Open Database"}, "values": {"net_doping_per_cm3": [1e+18, 1e+19, 1e+20, 1e+21], "seebeck_coefficient_microvolt_per_K": {"300 K": [682, 484, 289, 124], "600 K": [760, 561, 364, 168], "900 K": [780, 582, 383, 180]}, "seebeck_coefficient_with_scattering_by_density_of_states_microvolt_per_K": {"300 K": [644, 446, 253, 112], "600 K": [752, 554, 357, 176], "900 K": [785, 587, 389, 191]}, "seebeck_coefficient_by_axis_microvolt_per_K": {"best conducting": {"300 K": [698, 500, 305, 135], "600 K": [770, 572, 374, 175], "900 K": [787, 588, 389, 185]}, "second": {"300 K": [619, 420, 220, 16], "600 K": [665, 467, 267, 58], "900 K": [691, 492, 293, 84]}, "third": {"300 K": [649, 451, 258, 91], "600 K": [712, 514, 316, 114], "900 K": [738, 540, 341, 139]}}, "conductivity_over_relaxation_time_1e18_per_ohm_m_s": {"300 K": [0.0055, 0.054, 0.53, 4.7], "600 K": [0.0048, 0.048, 0.48, 4.6], "900 K": [0.0044, 0.044, 0.44, 4.2]}, "conductivity_over_relaxation_time_by_axis_1e18_per_ohm_m_s": {"best conducting": {"300 K": [0.013, 0.13, 1.3, 13], "600 K": [0.013, 0.13, 1.3, 13], "900 K": [0.012, 0.12, 1.2, 12]}, "second": {"300 K": [0.0031, 0.031, 0.28, 1.2], "600 K": [0.0014, 0.014, 0.13, 0.77], "900 K": [0.00082, 0.0082, 0.078, 0.52]}, "third": {"300 K": [0.00024, 0.0024, 0.022, 0.16], "600 K": [0.00015, 0.0015, 0.015, 0.12], "900 K": [0.00011, 0.0011, 0.011, 0.09]}}, "fermi_level_below_the_valence_band_top_eV": {"300 K": [-0.15, -0.09, -0.02, 0.06], "600 K": [-0.34, -0.23, -0.1, 0.04], "900 K": [-0.56, -0.38, -0.2, 0.01]}, "conductivity_mass_in_electron_masses": {"300 K": [5.2, 5.2, 5.3, 6.0], "600 K": [5.9, 5.9, 5.9, 6.2], "900 K": [6.4, 6.5, 6.5, 6.7]}, "seebeck_mass_in_electron_masses": {"300 K": [4.3, 4.3, 4.3, 4.7], "600 K": [3.9, 3.9, 3.9, 3.6], "900 K": [3.1, 3.1, 3.0, 2.7]}, "highest_power_factor_over_relaxation_time_1e10_W_per_m_K2_s": {"300 K": 7.2, "600 K": 13, "900 K": 14}, "doping_at_that_power_factor_per_cm3": {"300 K": 1e+21, "600 K": 9e+20, "900 K": 9e+20}, "seebeck_coefficient_at_that_power_factor_microvolt_per_K": {"300 K": 124, "600 K": 178, "900 K": 191}, "gap_of_these_bands_eV": 3.16}, "ground_state": {"method": "r²SCAN+rVV10", "program": "dft", "energy_above_hull_meV_per_atom": 159, "magnetic_order": "none"}, "notes_on_the_results": {"notes": ["The holes are so heavy that they may hop rather than move in bands, which the calculation assumes.", "The bands have a gap of 3.16 eV, against a gap of 3.18 eV without spin–orbit coupling.", "Within 0.3 eV of their top, the valence bands have maxima at the zone-boundary point k = (0.5, 0, 0) (one valley) and at the zone-boundary point k = (0.5, 0, 0) (one valley, 0.08 eV lower). Here k is in the reciprocal axes of the conventional cell. Valleys with a barrier of under 15 meV between them count as one. Where two bands cross, the interpolation can make the crossing look like a valley.", "The sums count the calculated bands' states within 1.2 eV of the band edges, with BoltzTraP2's limit on the Fermi function's argument (fd._FD_XMAX) set to 60. For the second set, our script finds the mean squared velocity at each energy in bins of 0.005 meV, on up to eight randomly shifted k-meshes.", "BoltzTraP2 interpolated the bands from 441 k-points that symmetry leaves distinct, and misses further points near the edges by about 1 meV. The crystal's lattice planes lie up to 10.9 Å apart, so each k-point near a band edge was put on a line of 12 across the zone, at right angles to those planes. As a check, the sums were repeated with lines of half as many, and with a Fourier series that is smoother from one line to the next, each time with other random shifts. That changes the given tables of Seebeck coefficients and conductivities by 1% or less, with a coefficient's size taken as at least 86 μV/K and at most 500.", "The values without an axis are for grains of all orientations side by side. In so low a symmetry the axes are the conductivity's principal ones, which are found anew at each doping and temperature. It can conduct under 5% as well along the second and along the third as it does at best, so the coefficient there is of little use.", "The highest power factor is sought among the dopings of 10¹⁷ to 10²¹ per cm³ that give the coefficient the carriers' own sign, and leave the Fermi level within 0.5 eV of the gap. At 300 K it is still rising at one of those limits.", "The remaining notes are on the crystal's structure and ground state.", "Its volume ends 7% smaller than in the measured structure from which it began. The calculation leaves out thermal and zero-point expansion."]}, "run_times": {"this_property": ["r²SCAN single point, 2 runs (44 atoms): 4 s (24 k-points) and 10 s (90 k-points) on 16 vCPUs (AMD EPYC).", "r²SCAN single point with band energies, 2 runs (44 atoms, 24 k-points): 9 s (bands at 36 k-points) and 11 s (bands at 110 k-points) on 16 vCPUs.", "r²SCAN+SOC single point with band energies, 2 runs (44 atoms, 24 k-points): 72 s (bands at 46 k-points) and 2.4 min (bands at 130 k-points) on 16 vCPUs (Intel Xeon).", "r²SCAN+SOC single point with band energies, 2 runs (44 atoms, 24 k-points): 4.4 min (bands at 155 k-points) and 11 min (bands at 156 k-points) on 16 vCPUs (Intel Xeon).", "BoltzTraP2, band interpolation and Boltzmann transport, 3 runs (44 atoms, 13 bands): from 12 s to 16 s (both of those: 441 irreducible k-points) on 4 vCPUs (AMD EPYC), summing to 41 s.", "BoltzTraP2, band interpolation and search for valleys (44 atoms, 13 bands, 136 irreducible k-points): 2 s on 4 vCPUs (AMD EPYC).", "Together these used 5.3 vCPU-hours."]}}